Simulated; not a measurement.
{"formula": "Ag2Au7Ga2", "space_group": "Immm", "property": "Bader charges", "method": {"name": "r²SCAN, with Bader's analysis of the density", "program": "our DFT code", "known_error": "In our tests on over 100 crystals, our DFT code's and VASP's mean charges of an element differed by 0.01 e in the median, and by about 0.3 e at most, in perchlorates, where our DFT code's match a calculation with all the electrons."}, "notes": ["Sites are numbered by element in the order of the structure's list, and are given only where an element's atoms differ by 0.05 e or more.", "A Bader charge is not an oxidation state: in a salt it's usually smaller, and in an alloy it also counts how the atoms share the space.", "Our own script averages the atoms' charges, and gives any maximum of the density on a bond between two like atoms of a non-metal or metalloid to those atoms.", "Electrons between the atoms, as in an electride, count as an atom's unless the density has a maximum there.", "The values leave out spin–orbit coupling."], "structure": {"cell": {"a": 3.566, "b": 8.768, "c": 12.442}, "sites": [["Ag", "4i", 0, 0, 0.1953], ["Au", "2b", 0, 0.5, 0.5], ["Au", "4j", 0.5, 0, 0.3838], ["Au", "8l", 0, 0.2519, 0.3422], ["Ga", "4g", 0, 0.2444, 0]], "relaxed_in": "r²SCAN", "starting_structure": "a calculated one from the Alexandria database"}, "values": {"mean_charges_e": {"Ag": 0.27, "Au": -0.3, "Ga": 0.77}, "charges_of_unlike_sites_e": {"Au1": -0.4, "Au2": -0.22, "Au3": -0.31}, "mean_basin_volumes_Å3": {"Ag": 15.8, "Au": 19.8, "Ga": 12.2}}, "ground_state": {"method": "r²SCAN", "program": "our DFT code", "energy_above_hull_meV_per_atom": 21, "magnetic_order": "none"}, "run_times": {"this_property": ["Our DFT code, r²SCAN single point with Bader charges (11 atoms, 432 k-points): 46 s on 4 vCPUs (AMD EPYC)."]}}